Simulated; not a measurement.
{"formula": "Ca2Hf3O8", "space_group": "C2/m", "property": "relaxed structure and formation energy", "method": {"name": "r²SCAN", "program": "dft", "known_error": "On oxides and halides in our tests, it missed measured formation enthalpies by 0.07 eV per atom and volumes by 1% on average. Its competing phases and elements may have used any of our builds. Put on one zero, their energies agreed within 0.13 meV per atom in nine of ten, but about one magnetic run in fifty ended in another state."}, "notes": ["A learned potential took the relaxation's first steps, and DFT finished it. No distortion of lower symmetry was looked for, except any that an order of spins or orbitals brings, so the crystal may be unstable against one.", "The values with spin–orbit coupling rest on a further run, with no atom moved. All the others leave it out.", "The hull is built from a list of measured and predicted phases of these elements, in the same method. Most of those were relaxed by a learned potential and then loosely by DFT, which in a few left the potential's cell as it was.", "In our tests the cohesive energies of 22 transition metals missed by 0.4 eV per atom on average, and a compound carries its elements' errors in proportion.", "A label such as Hf1 counts that element's sites, in the structure's order.", "The formation energy is relative to fcc Ca, hcp Hf and O₂ molecules.", "The gap in r²SCAN is typically 20 to 30% too narrow, by our tests."], "caution": "Some of these results are doubtful; see the notes after them.", "structure": {"cell": {"a": 11.298, "b": 6.449, "c": 5.379, "beta": 110.98}, "sites": [["Ca", "4i", 0.2796, 0, 0.8479], ["Hf", "2a", 0, 0, 0], ["Hf", "4h", 0, 0.2639, 0.5], ["O", "4i", 0.1012, 0, 0.4127], ["O", "4i", 0.396, 0, 0.5654], ["O", "8j", 0.1099, 0.2192, 0.8969]], "relaxed_in": "r²SCAN", "before_relaxation": {"source": "a calculated one, made by putting other elements into a structure from the Materials Project or the Crystallography Open Database and relaxing it with the learned potential PET-OMat", "space_group": "C2/m", "cell": {"a": 11.395, "b": 6.476, "c": 5.403, "beta": 110.98}, "sites": [["Ca", "4i", 0.2801, 0, 0.8477], ["Hf", "2a", 0, 0, 0], ["Hf", "4h", 0, 0.2635, 0.5], ["O", "4i", 0.1006, 0, 0.4118], ["O", "4i", 0.3968, 0, 0.5651], ["O", "8j", 0.1096, 0.2188, 0.8965]]}}, "values": {"formation_energy_eV_per_atom": -3.626, "energy_above_hull_meV_per_atom": 62, "cohesive_energy_eV_per_atom": 7.16, "band_gap_eV": 4.73, "gap_is_direct": false, "least_direct_gap_eV": 4.86, "density_g_per_cm3": 6.75, "volume_Å3_per_atom": 14.08, "magnetic_order": "none", "formation_energy_with_spin_orbit_eV_per_atom": -3.624, "band_gap_with_spin_orbit_eV": 4.72, "least_direct_gap_with_spin_orbit_eV": 4.86, "dimensions_of_bonding": 3, "is_polar": false, "nearest_neighbours_Å": {"Hf–O": 2.03, "Ca–O": 2.34}, "neighbours": {"Ca": "6 O (3 at 2.34, 2 at 2.47 and 1 at 2.48 Å) [CaO₆ trigonal prism]", "Hf1": "6 O (4 at 2.08 and 2 at 2.10 Å) [HfO₆ octahedron, angles 83 to 97°]", "Hf2": "6 O (2 at 2.03, 2 at 2.07 and 2 at 2.19 Å) [HfO₆ octahedron, angles 78 to 100°]", "O1": "3 Hf (1 at 2.10 and 2 at 2.19 Å) and 1 Ca at 2.48 Å", "O2": "2 Hf at 2.03 Å (97° apart) and 1 Ca at 2.34 Å", "O3": "2 Hf at 2.07 and 2.08 Å (100° apart) and 2 Ca at 2.34 and 2.47 Å"}, "shortest_distances_of_other_pairs_Å": {"Hf–Hf": 3.05, "Ca–Hf": 3.48, "Ca–Ca": 3.78}, "lowest_mixture_of_other_formulas": [{"formula": "CaHfO3", "space_group": "Pnma", "share_of_atoms": 0.769, "formation_energy_eV_per_atom": -3.654, "structure_is_from": "the Materials Project"}, {"formula": "HfO2", "space_group": "P2_1/c", "share_of_atoms": 0.231, "formation_energy_eV_per_atom": -3.802, "structure_is_from": "the Materials Project"}], "energy_above_that_mixture_meV_per_atom": 62}, "notes_on_the_results": {"notes": ["Through its 6 O, Ca shares edges with 2 Ca and 3 Hf, and corners with 7 Hf. Through its 6 O, Hf1 shares edges with 2 Ca and 4 Hf, and corners with 6 Ca. Through its 6 O, Hf2 shares edges with 2 Ca and 4 Hf, and corners with 4 Ca.", "Learned potentials relaxed some other structures of this formula and put them higher, and DFT didn't calculate them, so one may still be lower. The nearest is in space group P6_3mc, and is estimated to lie about 55 meV per atom higher.", "The relaxed crystal is itself among the listed phases, one built by analogy.", "No moments survive from a start with parallel spins.", "The band gap is indirect, from a point near k = (0, 0.55, 0) to the zone-boundary point k = (0, 0, 0.5). The least direct gap lies at a point near k = (0.22, 0.02, −0.49). Here k is in the reciprocal axes of the conventional cell."]}, "run_times": {"relaxation_and_ground_state": ["The learned potential PET-MAD, first guess at the structure, which DFT may not use (13 atoms): 13 s on 4 vCPUs (AMD EPYC).", "r²SCAN single point, 3 runs (13 atoms): from 6 s (32 k-points) to 32 s (216 k-points) on 4 vCPUs, summing to 53 s.", "r²SCAN relaxation (13 atoms, 60 k-points, 5 steps): 11 s on 4 vCPUs (AMD EPYC 9R45).", "r²SCAN single point with band energies, 3 runs (13 atoms, 60 k-points): from 9 s (bands at 15 k-points) to 41 s (bands at 111 k-points) on 4 vCPUs (Intel Xeon), summing to 71 s.", "r²SCAN+SOC single point with band energies (13 atoms, 32 k-points, bands at 13 k-points): 19 s on 4 vCPUs (AMD EPYC 9R45).", "Together these used 11 vCPU-minutes."]}}